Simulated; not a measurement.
{"formula": "Br2F5", "space_group": "P-1", "property": "relaxed structure and formation energy", "method": {"name": "r²SCAN+rVV10", "program": "dft", "known_error": "On crystals of molecules or chains in our tests, it missed measured formation enthalpies by 0.07 eV per atom and volumes by 3% on average; but in 131 F-rich crystals, r²SCAN+rVV10, mostly without a U, made every volume smaller than the measured one, by 6% on average. Its competing phases and elements may have used any of our builds. Put on one zero, their energies agreed within 0.13 meV per atom in nine of ten, but about one magnetic run in fifty ended in another state."}, "notes": ["The hull is built from a list of measured and predicted phases of these elements, in the same method. Most of those were relaxed by a learned potential and then loosely by DFT, which in a few left the potential's cell as it was.", "The cohesive energy is relative to free atoms, and not to free molecules.", "A label such as Br1 counts that element's sites, in the structure's order.", "The formation energy is relative to solid Br₂ and F₂ molecules.", "Our list of phases has no other structure of this formula, so none was compared."], "caution": "Some of these results are doubtful; see the notes after them.", "values": {"formation_energy_eV_per_atom": -0.87, "energy_above_hull_meV_per_atom": 44, "cohesive_energy_eV_per_atom": 1.93, "band_gap_eV": 1.51, "gap_is_direct": false, "least_direct_gap_eV": 1.54, "density_g_per_cm3": 3.6, "volume_Å3_per_atom": 16.8, "magnetic_order": "none", "dimensions_of_bonding": 0, "is_polar": false, "nearest_neighbours_Å": {"Br–F": 1.75}, "neighbours": {"Br1": "3 F (1 at 1.75, 1 at 1.82 and 1 at 1.93 Å)", "Br2": "2 F at 1.82 and 1.94 Å (179° apart) and 1 Br at 2.55 Å", "F1, F2, F3, F4 and F5": "1 Br at 1.75 to 1.94 Å"}, "lowest_mixture_of_other_formulas": [{"formula": "BrF3", "space_group": "Cmc2_1", "share_of_atoms": 0.952, "formation_energy_eV_per_atom": -0.96, "structure_is_from": "the Materials Project"}, {"formula": "Br2", "share_of_atoms": 0.048}], "energy_above_that_mixture_meV_per_atom": 44}, "structure": {"cell": {"a": 5.085, "b": 6.38, "c": 8.076, "alpha": 114.23, "beta": 91.64, "gamma": 98.35}, "sites": [["Br", "2i", 0.2359, 0.1785, 0.2788], ["Br", "2i", 0.2765, 0.386, 0.9097], ["F", "2i", 0.1691, 0.8505, 0.226], ["F", "2i", 0.1527, 0.2239, 0.4985], ["F", "2i", 0.2334, 0.6171, 0.8397], ["F", "2i", 0.2989, 0.4927, 0.3521], ["F", "2i", 0.3206, 0.1371, -0.0176]], "relaxed_in": "r²SCAN+rVV10", "before_relaxation": {"source": "a calculated one from the Alexandria database", "space_group": "P-1", "cell": {"a": 5.707, "b": 6.309, "c": 8.51, "alpha": 111.64, "beta": 95.95, "gamma": 99.25}, "sites": [["Br", "2i", 0.2184, 0.1882, 0.2812], ["Br", "2i", 0.2795, 0.3856, 0.9199], ["F", "2i", 0.1304, 0.8458, 0.2044], ["F", "2i", 0.141, 0.2127, 0.4851], ["F", "2i", 0.243, 0.5965, 0.8228], ["F", "2i", 0.3098, 0.5076, 0.3565], ["F", "2i", 0.3119, 0.1502, 0.0213]]}}, "notes_on_the_results": {"notes": ["DFT reaches this structure both by itself and after a learned potential has taken the relaxation's first steps. No distortion of lower symmetry was looked for, except any that an order of spins or orbitals brings, so the crystal may be unstable against one.", "The strongest bonds, judged by their lengths, form separate Br₂F₄ and BrF₃ groups, and the shortest contact between those is Br–F at 2.36 Å.", "No moments survive from a start with parallel spins.", "The band gap is indirect, from a point near k = (−0.19, 0.17, 0.09) to the zone-boundary point k = (0.5, −0.5, 0.5). The least direct gap lies at the zone-boundary point k = (0.5, −0.5, 0). Here k is in the reciprocal axes of the conventional cell.", "In our tests on crystals of molecules, so narrow a gap in r²SCAN+rVV10 was typically 25 to 40% narrower than HSE06's, which may itself be too narrow."]}, "run_times": {"relaxation_and_ground_state": ["The learned potential PET-MAD, first guess at the structure, which DFT may not use (14 atoms): 19 s on 4 vCPUs (AMD EPYC).", "r²SCAN+rVV10 single point, 2 runs (14 atoms, 45 k-points, spin-polarised): 8 to 10 s each on 16 vCPUs (Intel Xeon).", "r²SCAN+rVV10 relaxation, 4 runs (14 atoms): from 8 s (30 k-points, 8 steps) to 24 s (45 k-points, 13 steps) on 16 vCPUs (Intel Xeon), summing to 64 s.", "r²SCAN+rVV10 single point with band energies, 3 runs (14 atoms, 45 k-points): from 7 s (bands at 30 k-points) to 11 s (bands at 45 k-points) on 16 vCPUs (Intel Xeon), summing to 28 s.", "Together these used 31 vCPU-minutes."]}}